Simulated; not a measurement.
{"title": "A matched pair for the selective deposition of Ru: Ru(EtCp)₂, with FC₆H₄NH₂ as the inhibitor, on Ru(0001) and on SiOCH", "precursor": "Ru(EtCp)₂ [bis(ethylcyclopentadienyl)ruthenium]", "inhibitor": "FC₆H₄NH₂ [4-fluoroaniline]", "series": ["Selective deposition: Ru(EtCp)₂ [bis(ethylcyclopentadienyl)ruthenium], after each inhibitor, on two surfaces. The first is bare Ru(0001), and the second is methylated amorphous SiO₂ (a model of SiOCH), with 2.8 Si–CH₃ and 1.4 OH per nm²"], "method": "Plane-wave PAW DFT, on periodic slabs. Learned potentials quenched any glass and proposed the poses and paths, and r²SCAN+rVV10 refined the lowest, so it gives the structures, bond lengths and charges. The other functionals' energies are single points on those structures, with hybrids only where the slab has a gap. A lower pose or path may exist, and only a few sorts of first reaction were searched. On a layer those were up to three sorts at what is left of the surface, and one attack on the inhibitor.", "known_errors": "Such calculations failed our test of whether they predict a measured selectivity. A kinetic rule, which we fixed beforehand, turned their energies into a call of growth on one surface, on the other, or with no selectivity. It was right for 22 of 50 published cases (44%), where always saying “no selectivity” is right for 25. Of the 25 selective cases it got 6 and had 3 backwards, and it called 9 of the other 25 selective. Where all the functionals agreed it was right for 19 of 38. On 24 further cases it got 11, as does that same guess. This tests the slabs, the energies and that rule together, and says nothing of any one energy's accuracy. The simpler comparisons of rates that are given here weren't tested themselves, and neither they nor the methods' agreement should be read as a forecast of whether or where a film grows. Each surface is one small, ideal patch, which is taken to stay as it is. A rate is that of the most reactive site that was found, however scarce, so a face with few such sites can seem as reactive as one with many. Steps, grain boundaries, dirt, later reactions, the precursor's decomposition in the gas and the growth of nuclei are left out, so a ratio of first steps' rates isn't a film's selectivity. This method's transition states missed our check against measurements: r²SCAN+rVV10 put 18 of 19, mostly of small molecules on silicon and metals, lower against the gas than experiments do, and was off by 0.38 eV on average (76% of their mean size, or 3.7 decades in a rate at 250 °C), and rev-vdW-DF2 by 0.30 eV (59%). A second check judged r²SCAN+rVV10's mean errors by pass marks that we fixed beforehand. Its measurements are mostly of small molecules, and its desorptions mostly of weakly bound ones, near 200 K. The 55 free-energy barriers to desorption from metals were 22% off, mostly too high, which passes, but is no better than guessing one value for all (rev-vdW-DF2 was 30% off, mostly too low, and misses). Without Au and Ag r²SCAN+rVV10's error is 32%, which would miss. The 31 on bare oxides and graphite were 18% off, which passes (rev-vdW-DF2 was 29% off, and misses). The 20 prefactors of desorption were 1.5 decades off, mostly too high, which only just passes, but is no better than guessing one value for all. The 16 free-energy barriers to a first reaction on metals were 26% off, mostly too low, which misses (rev-vdW-DF2 was 26% off, mostly too low, and misses). The 14 free-energy barriers to a layer's decomposition on metals were 51% off, mostly too high, which misses, and is no better than guessing one value for all (rev-vdW-DF2 was 50% off, and misses). The worst was four times too high, in a perfect layer that left its fragments no free site, and 3 more layers gave no value. The 10 chances that a precursor reacts at a collision were 4.2 decades off, too high in 8, which misses, and is no better than guessing one value for all (rev-vdW-DF2 was 4.0 decades off, too high in 8, and misses). About half of those references are our estimates from the dose that saturates a face, whereas the calculation is for its best site. The 12 chances that H₂ or CH₄ reacts at a collision with a metal were 1.6 decades off, too high in 12, which passes (rev-vdW-DF2 was 1.0 decades off, too high in 10, and passes). The 43 full layers' densities were 27% off, which misses. On metals the outcome was right for 42 of 43 molecules that react on heating, and 18 of 27 that leave whole, which misses. Another 5 of its slowest cases hadn't ended. No rate was checked for a precursor of Mo, Ru or Hf, on a native oxide, or for any precursor on a layer. The SiOCH slab may not be in its lowest form. ", "definitions": "Energies are electronic ones, in eV, with no zero-point term. A binding energy, a top and a reaction energy count from the surface and the molecule apart, and are negative where they lie lower. A reaction's top is its highest saddle, or what stands in for one, and its products may lie higher still. Its barrier is that top above the whole molecule's bound state, as it's given. No barrier was searched between that state and the gas or a path's start, so the desorption barrier is taken as the binding's size. A reaction's values are those of the site where its path was followed, and its product may lie lower at another. A table of the fastest reaction's rates takes each method's own fastest at each temperature. But on a layer each reaction's way in from the gas was followed too, and gives the top where it's the harder step. A star marks what is bound to the surface, and ·H a molecule or ligand that has taken up a hydrogen.", "rates": {"about": "Rates are by transition-state theory, from each named method's energies on r²SCAN+rVV10's structures, with a value for each temperature. The spread is the range of the methods' logarithms. rev-vdW-DF2 and optB88-vdW are close kin, so their agreement shows little. Gases are ideal, with their translation, rigid rotation, symmetry number and spin. Calculated vibrations are r²SCAN+rVV10's harmonic ones, of the whole molecule and of the surface's light atoms that it engages. A small imaginary one counts as real, and any under 50 cm⁻¹ is raised to that. Estimated vibrations come from a rule of ours, which turns a gas's rigid motions into soft vibrations and is fitted to calculated ones, so their prefactors are only typical ones. On 919 calculated states, most of them outside that fit, it misses the free energy's thermal part by 12% on average (about 13-fold in a rate at 280 °C), and by far more with bulky ligands, so it's shifted to match a like calculated state where there is one. For a bulky precursor that is bonded or reacting on an insulator's layer, that shift instead comes from fits of ours to how tightly its structure is held, made on about 4,000 calculated states. With each face left out in turn, they miss those states' thermal part by 5% on average (about threefold in a rate at 250 °C). They're less sure in the most crowded states, and at a top that is no saddle. On a conductor's layer the same fits are used, and are less sure, since they were made on insulators. They're corrected there by half of their mean miss on the clean face, for that precursor or else for others. Every site is taken to cover 0.2 nm², to match the calculated one, to ignore its neighbours and to trap each molecule that strikes it while it's empty. Desorption follows from that by detailed balance. “At once” marks a constant over kT/h, about 10¹³ s⁻¹, where this theory fails and no spread is given. A reaction's rate is how fast an unreacted site is converted for good, if that were its only reaction. A product can fall back until its by-product leaves, or until a further step uses it up, which is assumed to take a second. Only the time that a site spends unreacted is counted, so a rate can exceed that step's. An H atom that splits off an arriving molecule on a metal is assumed not to return. The rate includes the wait for a molecule, so it can't exceed the collisions, and methods that all reach that limit may still differ on the barrier. Tunnelling, other conformers and a weakly bound molecule's free gliding are left out, so the spread isn't the whole error. These are single steps on an ideal face, and not rates of growth.", "celsius": [150, 250, 350], "pressures_Pa": {"precursor": 10, "inhibitor": 100}}, "surfaces": {"Ru(0001)": {"is": "bare Ru(0001)", "work_function_eV": {"r²SCAN+rVV10": 5.15}}, "SiOCH": {"is": "methylated amorphous SiO₂ (a model of SiOCH), with 2.8 Si–CH₃ and 1.4 OH per nm²", "note": "This is one patch of 1.5 nm² of one glass, whose sites differ from each other and from other patches'. It has strained small rings, and hollows about 5 Å deep. Its methyls are all on top, where a real low-k film also has them inside, and often pores.", "slab's_band_edges_from_the_vacuum_eV": {"r²SCAN+rVV10": {"highest_filled": -7.73, "lowest_empty": -1.43}, "HSE06-D3(BJ)": {"highest_filled": -8.57, "lowest_empty": -1.24}}}}, "precursor_on_the_clean_surfaces": {"Ru(0001)": {"cell": "1.01 nm², 64 atoms before the gas, 3×3 k-points and 510 eV", "doubts": ["Some of these results are doubtful; see the notes after them."], "whole_molecule": {"held_by": "3 bonds between its Ru and the face's Ru and 5 bonds between its C and the face's Ru", "shortest_distances_Å": {"its Ru to the face's Ru": 2.56, "its C to the face's Ru": 2.14}, "its_most_stretched_bond": "Ru–C, by 114%", "bader_charge_of_the_bound_molecule_e": -0.38, "binding_energy_eV": {"r²SCAN+rVV10": -3.15, "rev-vdW-DF2": -2.7, "optB88-vdW": -2.62, "spread": "0.53 eV (17%)"}, "vibrations": "calculated", "desorption": {"log10_prefactor_per_second_at_250_C": 18.1, "log10_rate_constant_per_second": {"r²SCAN+rVV10": [-20.3, -13.0, -8.0], "rev-vdW-DF2": [-15.0, -8.6, -4.3], "optB88-vdW": [-14.0, -7.9, -3.7], "spread": [6.3, 5.1, 4.3]}}}, "fastest_reaction_by_r²SCAN+rVV10_at_250_C": {"equation": "Ru(EtCp)₂ → C₁₄H₁₇Ru* + H*, by C–H scission", "doubts": ["Its top is the highest structure on the lowest way through all that DFT's search calculated, and may be no true saddle.", "Some of these results are doubtful; see the notes after them."], "sort": "scission of one of its C–H bonds", "lengths_at_its_top_Å": {"C–H, parting": 1.44}, "bader_charge_of_the_gas's_atoms_at_its_end_e": -0.59, "barrier_eV": {"r²SCAN+rVV10": 0.21, "rev-vdW-DF2": 0.18, "optB88-vdW": 0.22, "spread": "0.04 eV (19%)"}, "reaction_energy_eV": {"r²SCAN+rVV10": -3.94, "rev-vdW-DF2": -3.44, "optB88-vdW": -3.31, "spread": "0.63 eV (16%)"}, "vibrations": "calculated", "log10_prefactor_per_second_at_250_C": 13.0, "notes_on_the_results": {"doubts": ["An approximate top stands in for its transition state, so its rate is rough.", "On its path the molecule comes near its periodic image, so the values include that contact."]}}, "log10_rate_of_the_fastest_reaction_per_site_per_second": {"r²SCAN+rVV10": [4.2, 4.1, 4.1], "rev-vdW-DF2": [4.2, 4.1, 4.1], "optB88-vdW": [4.2, 4.1, 4.1], "spread": [0.0, 0.0, 0.0]}, "other_reactions": [{"equation": "Ru(EtCp)₂ → Ru(EtCp)* + EtCp*", "no_result": "DFT followed it, but its top, its product or its rate was unsound, so its values are left out. As calculated it wasn't clearly faster than those that are given, though it might be."}], "notes_on_the_results": {"doubts": ["The bound molecule comes within 2.3 Å of its periodic image, so its energy includes that contact.", "The bound molecule has a bond far longer than in the gas (Ru–C, by 114%), so it's only loosely called whole. Its binding, and the barriers that count from it, are those of a molecule that has already opened or partly come apart."]}}, "SiOCH": {"cell": "1.45 nm², 109 atoms before the gas, 1×1 k-points and 540 eV", "whole_molecule": {"held_by": "no bond or hydrogen bond, going by distances", "shortest_distances_Å": {"its C to the face's H": 2.1}, "bader_charge_of_the_bound_molecule_e": 0.03, "binding_energy_eV": {"r²SCAN+rVV10": -0.84, "rev-vdW-DF2": -0.77, "optB88-vdW": -1.1, "HSE06-D3(BJ)": -0.97, "ωB97M-V": -0.9, "spread": "0.33 eV (39%)"}, "vibrations": "calculated", "desorption": {"log10_prefactor_per_second_at_250_C": 17.3, "log10_rate_constant_per_second": {"r²SCAN+rVV10": [8.6, 10.3, 11.4], "rev-vdW-DF2": [9.3, 10.9, 11.9], "optB88-vdW": [5.5, 7.8, 9.3], "HSE06-D3(BJ)": [7.0, 9.0, 10.3], "ωB97M-V": [7.8, 9.6, 10.8], "spread": [3.8, 3.1, 2.6]}}}, "fastest_reaction_by_r²SCAN+rVV10_at_250_C": {"equation": "O–H* + Ru(EtCp)₂ → O–Ru(EtCp)* + EtCpH", "doubts": ["Some of these results are doubtful; see the notes after them."], "sort": "exchange of its EtCp with the face's O–H", "lengths_at_its_top_Å": {"O–H, parting": 1.24, "H–C, forming": 1.35, "Ru–O, forming": 2.17}, "barrier_eV": {"r²SCAN+rVV10": 2.02, "rev-vdW-DF2": 1.98, "optB88-vdW": 1.91, "HSE06-D3(BJ)": 2.21, "ωB97M-V": 2.35, "spread": "0.44 eV (22%)"}, "reaction_energy_with_the_by_product_in_the_gas_eV": {"r²SCAN+rVV10": 1.98, "rev-vdW-DF2": 1.89, "optB88-vdW": 1.57, "HSE06-D3(BJ)": 1.96, "ωB97M-V": 2.02, "spread": "0.45 eV (23%)"}, "desorption_barrier_of_the_by_product_eV": {"r²SCAN+rVV10": 1.73, "rev-vdW-DF2": 1.62, "optB88-vdW": 1.71, "HSE06-D3(BJ)": 1.57, "ωB97M-V": 1.57, "spread": "0.16 eV (9%)"}, "vibrations": "calculated", "log10_prefactor_per_second_at_250_C": 12.2, "notes_on_the_results": {"doubts": ["A stretch of its way has no located saddle, and a higher one may lie there."]}}, "log10_rate_of_the_fastest_reaction_per_site_per_second": {"r²SCAN+rVV10": [-18.6, -14.5, -11.5], "rev-vdW-DF2": [-17.8, -13.6, -10.9], "optB88-vdW": [-13.9, -10.6, -8.3], "HSE06-D3(BJ)": [-18.7, -14.3, -11.4], "ωB97M-V": [-19.5, -15.1, -12.5], "spread": [5.6, 4.5, 4.2]}}}, "inhibitor_on_the_clean_surfaces": {"Ru(0001)": {"cell": "1.01 nm², 64 atoms before the gas, 3×3 k-points and 570 eV", "whole_molecule": {"held_by": "5 bonds between its C and the face's Ru and 1 bond between its N and the face's Ru", "shortest_distances_Å": {"its C to the face's Ru": 2.09, "its N to the face's Ru": 2.22}, "its_most_stretched_bond": "C–C, by 5%", "bader_charge_of_the_bound_molecule_e": -0.41, "binding_energy_eV": {"r²SCAN+rVV10": -3.35, "rev-vdW-DF2": -2.9, "optB88-vdW": -2.62, "spread": "0.73 eV (22%)"}, "vibrations": "calculated", "desorption": {"log10_prefactor_per_second_at_250_C": 19.1, "log10_rate_constant_per_second": {"r²SCAN+rVV10": [-20.7, -13.1, -7.9], "rev-vdW-DF2": [-15.3, -8.7, -4.3], "optB88-vdW": [-12.1, -6.1, -2.1], "spread": [8.6, 7.0, 5.8]}}}, "fastest_reaction_by_r²SCAN+rVV10_at_250_C": {"equation": "FC₆H₄NH₂ → C₆H₅FN* + H*, by C–H scission", "doubts": ["Some of these results are doubtful; see the notes after them."], "sort": "scission of one of its C–H bonds", "lengths_at_its_top_Å": {"C–H, parting": 1.66}, "bader_charge_of_the_gas's_atoms_at_its_end_e": -0.89, "barrier_eV": {"r²SCAN+rVV10": 0.91, "rev-vdW-DF2": 0.88, "optB88-vdW": 0.94, "spread": "0.06 eV (7%)"}, "top_eV": {"r²SCAN+rVV10": -2.44, "rev-vdW-DF2": -2.02, "optB88-vdW": -1.68, "spread": "0.76 eV (31%)"}, "vibrations": "calculated", "log10_prefactor_per_second_at_250_C": 13.2, "notes_on_the_results": {"doubts": ["By r²SCAN+rVV10 at 250 °C its H could return within a second, so its rate holds only if that H is carried off."]}}, "log10_rate_of_the_fastest_reaction_per_site_per_second": {"r²SCAN+rVV10": [3.9, 5.2, 5.3], "rev-vdW-DF2": [4.2, 5.2, 5.3], "optB88-vdW": [3.6, 5.1, 5.3], "spread": [0.6, 0.1, 0.0]}, "other_reactions": [{"equation": "FC₆H₄NH₂ → C₆H₅FN* + H*, by N–H scission", "doubts": ["Some of these results are doubtful; see the notes after them."], "r²SCAN+rVV10": {"top_eV": -2.35}, "notes_on_the_results": {"doubts": ["Its reaction energy is that of a lower form of the product, to which no way was calculated."]}}]}, "SiOCH": {"cell": "1.45 nm², 109 atoms before the gas, 1×1 k-points and 570 eV", "whole_molecule": {"held_by": "1 hydrogen bond between its N and the face's H and 1 hydrogen bond between its H and the face's O", "shortest_distances_Å": {"its N to the face's H": 1.89, "its H to the face's O": 2.25}, "bader_charge_of_the_bound_molecule_e": 0.05, "binding_energy_eV": {"r²SCAN+rVV10": -0.94, "rev-vdW-DF2": -0.91, "optB88-vdW": -1.15, "HSE06-D3(BJ)": -1.05, "ωB97M-V": -0.99, "spread": "0.24 eV (26%)"}, "vibrations": "calculated", "desorption": {"log10_prefactor_per_second_at_250_C": 17.8, "log10_rate_constant_per_second": {"r²SCAN+rVV10": [7.9, 9.8, 11.0], "rev-vdW-DF2": [8.2, 10.0, 11.3], "optB88-vdW": [5.4, 7.8, 9.4], "HSE06-D3(BJ)": [6.6, 8.7, 10.2], "ωB97M-V": [7.2, 9.3, 10.6], "spread": [2.8, 2.2, 1.9]}}}, "fastest_reaction_by_r²SCAN+rVV10_at_250_C": {"equation": "FC₆H₄NH₂ → C₆H₅FN* + H*, by N–H scission, opening one of the face's Si–O bonds", "doubts": ["Some of these results are doubtful; see the notes after them."], "sort": "scission of its N–H bond", "lengths_at_its_top_Å": {"N–H, parting": 1.48, "O–Si, parting": 1.95, "H–O, forming": 1.09, "N–Si, forming": 1.84}, "bader_charge_of_the_gas's_atoms_at_its_end_e": -0.12, "barrier_eV": {"r²SCAN+rVV10": 1.49, "rev-vdW-DF2": 1.53, "optB88-vdW": 1.59, "HSE06-D3(BJ)": 1.45, "ωB97M-V": 1.5, "spread": "0.14 eV (9%)"}, "top_eV": {"r²SCAN+rVV10": 0.55, "rev-vdW-DF2": 0.62, "optB88-vdW": 0.45, "HSE06-D3(BJ)": 0.4, "ωB97M-V": 0.5, "spread": "0.22 eV (40%)"}, "vibrations": "calculated", "log10_prefactor_per_second_at_250_C": 12.2, "notes_on_the_results": {"doubts": ["By r²SCAN+rVV10 at 250 °C its product mostly falls back, so its rate rests on the assumed further step, and would be higher if that is quicker."]}}, "log10_rate_of_the_fastest_reaction_per_site_per_second": {"r²SCAN+rVV10": [-7.3, -8.2, -7.6], "rev-vdW-DF2": [-9.7, -9.2, -7.8], "optB88-vdW": [-7.5, -7.5, -6.4], "HSE06-D3(BJ)": [-6.1, -7.4, -7.4], "ωB97M-V": [-6.6, -7.6, -7.7], "spread": [3.6, 1.8, 1.4]}, "other_reactions": [{"equation": "OH* + FC₆H₄NH₂ → C₆H₅FN* + H₂O", "r²SCAN+rVV10": {"top_eV": 0.86, "reaction_energy_with_the_by_product_in_the_gas_eV": 0.21}}]}}, "inhibitor_layers": {"Ru(0001)": {"form": "a layer of C₆H₅NF from FC₆H₄NH₂, held by C–Ru and N–Ru bonds (FC₆H₄NH₂ → C₆H₅NF* + ½ H₂)", "molecules_in_the_cell": 4, "molecules_per_nm2": 2.5, "height_Å": 3.8, "bonds_to_the_face": {"N–Ru": {"for_each_molecule": 1.2, "mean_Å": 2.14}, "C–Ru": {"for_each_molecule": 4.2, "mean_Å": 2.29}}, "share_of_the_face_hidden_from_above": 0.88, "widest_opening_from_above_Å": 2.0, "widest_opening_with_one_missing_Å": 4.0, "energy_of_adding_the_first_eV": {"r²SCAN+rVV10": -2.64, "rev-vdW-DF2": -2.26, "optB88-vdW": -2.05, "spread": "0.59 eV (22%)"}}, "SiOCH": {"form": "a layer of C₆H₅NF and H from FC₆H₄NH₂, held by N–Si bonds, in which each molecule has opened one of the face's own bonds (FC₆H₄NH₂ → C₆H₅NF* + H*)", "height_Å": 4.5, "bonds_to_the_face": {"N–Si": {"for_each_molecule": 1.0, "mean_Å": 1.72}}, "hydrogen_bonds": {"its N–H to the face's O": {"for_each_molecule": 0.2, "mean_Å": 1.92}}, "share_of_the_face_hidden_from_above": 0.9, "widest_opening_from_above_Å": 2.2, "widest_opening_with_one_missing_Å": 3.0, "face's_protons_left_in_the_cell": {"O–H": 7}, "energy_of_adding_the_first_eV": {"r²SCAN+rVV10": -0.93, "rev-vdW-DF2": -0.86, "optB88-vdW": -1.02, "HSE06-D3(BJ)": -1.02, "ωB97M-V": -0.95, "spread": "0.16 eV (17%)"}, "notes_on_the_results": {"doubts": ["By r²SCAN+rVV10 this form wouldn't be taken up in 100 s at 100 Pa and then stay for a second, between 100 and 300 °C, so the layer may not form."]}}}, "precursor_on_a_full_layer": {"Ru(0001)": {"cell": "1.57 nm², with 152 atoms in the slab and its layer, 2×2 k-points and a cutoff of 570 eV", "not_searched": ["The clean face's reaction Ru(EtCp)₂ → Ru(EtCp)* + EtCp* wasn't searched here."], "whole_molecule": {"held_by": "no bond or hydrogen bond, going by distances", "shortest_distances_Å": {"its H to an inhibitor's F": 2.36}, "height_of_its_Ru_above_the_undisturbed_layer's_highest_heavy_atom_Å": 0.3, "bader_charge_of_the_bound_molecule_e": 0.02, "binding_energy_eV": {"r²SCAN+rVV10": -0.89, "rev-vdW-DF2": -0.75, "optB88-vdW": -1.01, "spread": "0.26 eV (29%)"}, "vibrations": "estimated", "desorption": {"log10_prefactor_per_second_at_250_C": 18.2, "log10_rate_constant_per_second": {"r²SCAN+rVV10": [9.0, 10.8, 12.0], "rev-vdW-DF2": [10.6, 12.1, 13.1], "optB88-vdW": [7.6, 9.6, 11.0], "spread": [3.0, 2.5, 2.1]}}}, "fastest_reaction_by_r²SCAN+rVV10_at_250_C": {"equation": "Ru(EtCp)₂ → C₁₄H₁₇Ru* + H*, by C–H scission", "doubts": ["Some of these results are doubtful; see the notes after them."], "sort": "scission of one of its C–H bonds", "lengths_at_its_top_Å": {"C–H, parting": 1.61}, "barrier_eV": {"r²SCAN+rVV10": 1.37, "rev-vdW-DF2": 1.44, "optB88-vdW": 1.48, "spread": "0.11 eV (8%)"}, "top_eV": {"r²SCAN+rVV10": 0.48, "rev-vdW-DF2": 0.69, "optB88-vdW": 0.47, "spread": "0.22 eV (46%)"}, "reaction_energy_eV": {"r²SCAN+rVV10": -0.46, "rev-vdW-DF2": -0.14, "optB88-vdW": -0.28, "spread": "0.32 eV (70%)"}, "vibrations": "estimated", "log10_prefactor_per_second_at_250_C": 12.6, "notes_on_the_results": {"doubts": ["By r²SCAN+rVV10 at 250 °C its H could return within a second, so its rate holds only if that H is carried off."]}}, "log10_rate_of_the_fastest_reaction_per_site_per_second": {"r²SCAN+rVV10": [-6.1, -5.3, -4.7], "rev-vdW-DF2": [-8.5, -7.2, -6.3], "optB88-vdW": [-5.9, -5.1, -4.6], "spread": [2.6, 2.1, 1.7]}, "other_reactions": [{"equation": "[C₆H₄FN]H* + Ru(EtCp)₂ → [C₆H₄FN]Ru(EtCp)* + EtCpH, where the inhibitor's group is in square brackets", "r²SCAN+rVV10": {"top_eV": 2.03, "reaction_energy_with_the_by_product_in_the_gas_eV": 0.67}}]}, "SiOCH": "It wasn't calculated, since this layer isn't shown to stay at any of these temperatures, by any of the methods."}, "precursor_on_a_layer_with_one_molecule_missing": {"Ru(0001)": {"cell": "1.57 nm², with 139 atoms in the slab and its layer, 2×2 k-points and a cutoff of 570 eV", "not_searched": ["The clean face's reaction Ru(EtCp)₂ → Ru(EtCp)* + EtCp* wasn't searched here."], "whole_molecule": {"held_by": "no bond or hydrogen bond, going by distances", "shortest_distances_Å": {"its H to the face's Ru": 2.86}, "height_of_its_Ru_above_the_undisturbed_layer's_highest_heavy_atom_Å": 2.9, "bader_charge_of_the_bound_molecule_e": 0.0, "binding_energy_eV": {"r²SCAN+rVV10": -1.09, "rev-vdW-DF2": -0.87, "optB88-vdW": -1.18, "spread": "0.31 eV (28%)"}, "vibrations": "estimated", "desorption": {"log10_prefactor_per_second_at_250_C": 18.2, "log10_rate_constant_per_second": {"r²SCAN+rVV10": [6.6, 8.8, 10.3], "rev-vdW-DF2": [9.2, 11.0, 12.1], "optB88-vdW": [5.6, 8.0, 9.6], "spread": [3.6, 3.0, 2.5]}}}, "fastest_reaction_by_r²SCAN+rVV10_at_250_C": {"equation": "Ru(EtCp)₂ → C₁₄H₁₇Ru* + H*, by C–H scission", "doubts": ["Some of these results are doubtful; see the notes after them."], "sort": "scission of one of its C–H bonds", "lengths_at_its_top_Å": {"C–H, parting": 1.53}, "barrier_eV": {"r²SCAN+rVV10": 0.65, "rev-vdW-DF2": 0.75, "optB88-vdW": 0.88, "spread": "0.23 eV (35%)"}, "top_eV": {"r²SCAN+rVV10": -0.45, "rev-vdW-DF2": -0.12, "optB88-vdW": -0.29, "spread": "0.33 eV (73%)"}, "reaction_energy_eV": {"r²SCAN+rVV10": -1.17, "rev-vdW-DF2": -0.77, "optB88-vdW": -0.94, "spread": "0.40 eV (34%)"}, "vibrations": "estimated", "log10_prefactor_per_second_at_250_C": 12.6, "notes_on_the_results": {"doubts": ["By r²SCAN+rVV10 at 250 °C its H could return within a second, so its rate holds only if that H is carried off."]}}, "log10_rate_of_the_fastest_reaction_per_site_per_second": {"r²SCAN+rVV10": [4.1, 3.5, 2.8], "rev-vdW-DF2": [1.1, 0.5, 0.2], "optB88-vdW": [3.1, 2.2, 1.5], "spread": [3.0, 3.0, 2.6]}, "other_reactions": [{"equation": "[C₆H₄FN]H* + Ru(EtCp)₂ → [C₆H₄FN]Ru(EtCp)* + EtCpH, where the inhibitor's group is in square brackets", "r²SCAN+rVV10": {"top_eV": 1.92}}]}, "SiOCH": "It wasn't calculated, since this layer isn't shown to stay at any of these temperatures, by any of the methods."}, "comparison": {"about": "These are calculated steps on ideal slabs, and no forecast of whether or where a film grows, even where the methods agree. A rule that we built on such steps called 22 of 50 published cases of selective deposition rightly (44%), where always saying “no selectivity” gets 25. What follows comes from the same states as the rates above. The precursor's uptake is how often an empty site gains it for at least a second. Where the bound molecule stays that long, every collision is assumed to count, less any that a calculated saddle before that state turns back. Otherwise it's the collisions times the chance of its likeliest reaction that leaves its central atom there. It has a range where a product can fall back or carry that atom off, or where the whole molecule, if it ignored its neighbours, would fill most sites but leaves within a second, as the further step that uses that state up takes a second or no time. Where r²SCAN+rVV10 has a by-product leave within that second, its calculated exit is the further step, and gives no range. By our own criterion the inhibitor stays where a lone molecule takes the layer's form within 100 s at 100 Pa, and then can't return to the gas within a second. A form that loses an H to a metal, or an acidic one to a bare metallic nitride's N or a metal's adsorbed O (whose hop to the metal is assumed), stays instead unless it's over 0.2 eV uphill in free energy, with that H adsorbed or gone as H₂ at 0.1 Pa, and always where we lack the H's energy. The layer is then taken to be complete, unless heat removes one of its molecules, or takes one over the top of a scission on a metal (other than a β hydrogen's), within a second, which may only thin it, and the precursor then has no rate. Nor has it where a form that wouldn't last crosses such a top, or loses one of two fragments other than H, sooner than it returns to the gas. Otherwise, where no form stays the surface is taken to be clean, though a few molecules may still break there, and where only another form does, whose layer wasn't calculated, the precursor has no rate. A layer is full by our own cut-off on what a further molecule gains, and a missing molecule's site is as it was before the inhibitor came. Further bonds, cross-links and reactions of a molecule's leftover ligands are left out, and only a few sorts of loss were searched. A form that has given off a by-product is assumed not to return, though on a hydroxylated oxide it might, by taking a neighbouring OH's proton.", "the_inhibitor's_fate": {"Ru(0001)": {"note": "These leave out its decomposition, which has no calculated rate.", "r²SCAN+rVV10": ["stays unless it decomposes", "stays unless it decomposes", "stays unless it decomposes"], "rev-vdW-DF2": ["stays unless it decomposes", "stays unless it decomposes", "stays unless it decomposes"], "optB88-vdW": ["stays unless it decomposes", "stays unless it decomposes", "stays unless it decomposes"]}, "SiOCH": {"r²SCAN+rVV10": ["reacts too slowly to stay", "reacts too slowly to stay", "doesn't stay"], "rev-vdW-DF2": ["reacts too slowly to stay", "reacts too slowly to stay", "doesn't stay"], "optB88-vdW": ["reacts too slowly to stay", "doesn't stay", "doesn't stay"], "HSE06-D3(BJ)": ["reacts too slowly to stay", "doesn't stay", "doesn't stay"], "ωB97M-V": ["reacts too slowly to stay", "doesn't stay", "doesn't stay"]}}, "log10_of_the_precursor's_uptake_on_Ru(0001)_over_that_on_SiOCH": {"without the inhibitor": {"r²SCAN+rVV10": ["18.8 to 22.8", 18.6, 15.6], "rev-vdW-DF2": ["19.1 to 22.0", 17.8, 15.0], "optB88-vdW": ["14.4 to 18.1", 14.7, 12.4], "spread": [4.7, 3.9, 3.2]}}, "at_250_C": {"the inhibitor": "By r²SCAN+rVV10, on Ru(0001) the inhibitor stays unless it decomposes, and on SiOCH it reacts too slowly to stay. On Ru(0001) no rate is given for the layer's loss by heat or H₂. The film's own surface is like Ru(0001), so in this model further doses of the inhibitor would fare on the film as they do there.", "without the inhibitor": "By r²SCAN+rVV10, on Ru(0001) the precursor binds by 3.2 eV and stays, and is assumed to be taken up at every collision, which is an upper limit, as any barrier on its way in is left out. On Ru(0001) its bound state already has a bond far longer than in the gas, and so is partly reacted. On SiOCH the precursor is taken up by reacting (O–H* + Ru(EtCp)₂ → O–Ru(EtCp)* + EtCpH), at under 10^-10 s⁻¹. On SiOCH part of that reaction's way has no calculated top, so the rate may be too high. Its calculated uptake is at least tenfold faster on Ru(0001) by all 3 methods."}}, "run_times": {"about": "Measured hours of all the calculations that this pair draws on, most of which other records share. A card is a GPU.", "programs": ["dft", "dft", "PET-MAD-S 1.6.0", "dft-python", "simple-dftd3 1.7"], "r²SCAN+rVV10": {"core_hours": 1800.46, "card_hours": 0.3}, "rev-vdW-DF2": {"core_hours": 216.14}, "optB88-vdW": {"core_hours": 249.0}, "HSE06-D3(BJ)": {"core_hours": 25.32, "card_hours": 0.04}, "ωB97M-V": {"core_hours": 60.09, "card_hours": 0.1}, "searches, and other runs": {"core_hours": 501.64, "card_hours": 0.23}}}